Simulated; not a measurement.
{"series": "Core levels of the products of the adsorption of O on amorphous SiO₂", "what_changes": "how the surface is ended", "about": "These values are gathered from the members' own records, and the series may have further members that aren't given here. A pair of members is compared in the methods that have both. The methods disagree on it if two put it in opposite orders, each by more than any stated margin, and it's otherwise too close to tell if one is within that margin. Signs are counted likewise. A percentage is null where the mean size is within the margin. Agreement between methods doesn't show that they're right.", "quantities": [{"quantity": "O 1s binding energy from the clean face's vacuum level, in eV", "methods_and_checks": ["Plane-wave PAW DFT in VASP 6.6.1, as the difference of total energies with and without a core hole, corrected on a surface for the hole's periodic images. Each functional takes the same structure, which r²SCAN+rVV10 in our DFT code relaxed, mostly from a learned potential's proposal. Each element's binding energies are tied to one measured line, so the functionals' agreement on their size shows little, and it's their changes between members that test them. The runs have a frozen core, and on our test molecules r²SCAN's 2p shifts of Al, Si, P and S were on average 6 to 7% larger than all-electron PySCF's, by up to 0.6 eV, and some metals' were off by as large a share or more. A small shift whose initial- and final-state parts nearly cancel can be off by a larger one. A member with unlike atoms of an element gives the sort that its note names. Unless the quantity names an element, that atom can be of another element from one member to the next, as the one that binds comes first. Outside metals each face has its own zero, its vacuum level, so a change of binding energy between faces includes that of their potentials, and spectra wouldn't show it as it stands. Members can differ in their site and coverage, and their own records have the known errors."], "members": [{"member": "amorphous SiO₂ with 4.1 Si–CH₃ per nm²", "note": "1s of O, bonded to C and Si of the surface; its sort is unchecked against measurements", "r²SCAN": 537.27, "HSE06": 537.23, "PBEsol": 537.32}, {"member": "amorphous SiO₂ with 2.1 OSiMe₃ and 2.1 OH per nm²", "note": "1s of O, bonded to C and Si of the surface; its sort is unchecked against measurements", "r²SCAN": 536.97, "HSE06": 536.93, "PBEsol": 537.02}], "agreement": {"margin": 0.1, "all methods": {"on_each_member's_sign": {"agree": 2, "disagree": 0}, "on_each_pair's_order": {"agree": 1, "disagree": 0}}, "HSE06 against r²SCAN": {"on_each_member's_sign": {"agree": 2, "disagree": 0}, "on_each_pair's_order": {"agree": 1, "disagree": 0}, "mean_difference": -0.04, "mean_absolute_difference_as_percent_of_the_mean_size": 0.0, "mean_absolute_difference_in_changes_between_members_as_percent_of_their_mean_size": 0.0}, "PBEsol against r²SCAN": {"on_each_member's_sign": {"agree": 2, "disagree": 0}, "on_each_pair's_order": {"agree": 1, "disagree": 0}, "mean_difference": 0.05, "mean_absolute_difference_as_percent_of_the_mean_size": 0.0, "mean_absolute_difference_in_changes_between_members_as_percent_of_their_mean_size": 0.0}}}, {"quantity": "shift from the substrate's own line, of a surface atom that the species has changed, in eV", "methods_and_checks": ["Plane-wave PAW DFT in VASP 6.6.1, as the difference of total energies with and without a core hole, corrected on a surface for the hole's periodic images. Each functional takes the same structure, which r²SCAN+rVV10 in our DFT code relaxed, mostly from a learned potential's proposal. Each element's binding energies are tied to one measured line, so the functionals' agreement on their size shows little, and it's their changes between members that test them. The runs have a frozen core, and on our test molecules r²SCAN's 2p shifts of Al, Si, P and S were on average 6 to 7% larger than all-electron PySCF's, by up to 0.6 eV, and some metals' were off by as large a share or more. A small shift whose initial- and final-state parts nearly cancel can be off by a larger one. A member with unlike atoms of an element gives the sort that its note names. Unless the quantity names an element, that atom can be of another element from one member to the next, as the one that binds comes first. Outside metals each face has its own zero, its vacuum level, so a change of binding energy between faces includes that of their potentials, and spectra wouldn't show it as it stands. Members can differ in their site and coverage, and their own records have the known errors."], "members": [{"member": "amorphous SiO₂ with 4.1 Si–CH₃ per nm²", "note": "2p3/2 of surface Si bonded to 2 O and C, and to O of the species; its sort is unchecked against measurements", "r²SCAN": -1.0, "HSE06": -0.99, "PBEsol": -0.91}, {"member": "amorphous SiO₂ with 2.1 OSiMe₃ and 2.1 OH per nm²", "note": "2p3/2 of surface Si bonded to O and 2 C, and to O of the species; its sort is unchecked against measurements", "r²SCAN": -2.08, "HSE06": -2.1, "PBEsol": -1.94}], "agreement": {"margin": 0.1, "all methods": {"on_each_member's_sign": {"agree": 2, "disagree": 0}, "on_each_pair's_order": {"agree": 1, "disagree": 0}}, "HSE06 against r²SCAN": {"on_each_member's_sign": {"agree": 2, "disagree": 0}, "on_each_pair's_order": {"agree": 1, "disagree": 0}, "mean_difference": -0.005, "mean_absolute_difference_as_percent_of_the_mean_size": 1.0, "mean_absolute_difference_in_changes_between_members_as_percent_of_their_mean_size": 2.8}, "PBEsol against r²SCAN": {"on_each_member's_sign": {"agree": 2, "disagree": 0}, "on_each_pair's_order": {"agree": 1, "disagree": 0}, "mean_difference": 0.115, "mean_absolute_difference_as_percent_of_the_mean_size": 7.5, "mean_absolute_difference_in_changes_between_members_as_percent_of_their_mean_size": 4.6}}}]}